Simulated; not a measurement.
{"formula": "Ba2Ga7Si", "space_group": "P-4m2", "property": "Bader charges", "method": {"name": "r²SCAN, with Bader's analysis of the density", "program": "our DFT code", "known_error": "In our tests on over 100 crystals, our DFT code's and VASP's mean charges of an element differed by 0.01 e in the median, and by about 0.3 e at most, in perchlorates, where our DFT code's match a calculation with all the electrons."}, "notes": ["Sites are numbered by element in the order of the structure's list, and are given only where an element's atoms differ by 0.05 e or more.", "A Bader charge is not an oxidation state: in a salt it's usually smaller, and in an alloy it also counts how the atoms share the space.", "Our own script averages the atoms' charges, and gives any maximum of the density on a bond between two like atoms of a non-metal or metalloid to those atoms.", "Electrons between the atoms, as in an electride, count as an atom's unless the density has a maximum there."], "structure": {"cell": {"a": 4.58, "c": 10.582}, "sites": [["Ba", "2g", 0, 0.5, 0.252], ["Ga", "1a", 0, 0, 0], ["Ga", "1b", 0.5, 0.5, 0], ["Ga", "1c", 0.5, 0.5, 0.5], ["Ga", "2g", 0, 0.5, 0.6238], ["Ga", "2g", 0, 0.5, 0.8711], ["Si", "1d", 0, 0, 0.5]], "relaxed_in": "r²SCAN", "starting_structure": "a calculated one from the Alexandria database"}, "values": {"mean_charges_e": {"Ba": 1.23, "Ga": -0.27, "Si": -0.53}, "charges_of_unlike_sites_e": {"Ga1": -0.23, "Ga2": -0.23, "Ga3": -0.22, "Ga4": -0.24, "Ga5": -0.38}, "mean_basin_volumes_Å3": {"Ba": 25.8, "Ga": 21.0, "Si": 23.0}}, "ground_state": {"method": "r²SCAN", "program": "our DFT code", "energy_above_hull_meV_per_atom": 32, "magnetic_order": "none"}, "run_times": {"this_property": ["Our DFT code, r²SCAN single point with Bader charges (10 atoms, 384 k-points): 41 s on 4 vCPUs (Intel Xeon)."]}}